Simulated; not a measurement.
{"formula": "La2HfZrPt2", "space_group": "Ibam", "property": "relaxed structure and formation energy", "method": {"name": "r²SCAN", "program": "dft", "known_error": "On alloys and other crystals with few anions or none in our tests, it missed measured formation enthalpies by 0.05 eV per atom and volumes by 1.5% on average. Its competing phases and elements may have used any of our builds. Put on one zero, their energies agreed within 0.13 meV per atom in nine of ten, but about one magnetic run in fifty ended in another state."}, "notes": ["A learned potential took the relaxation's first steps, and DFT finished it. No distortion of lower symmetry was looked for, except any that an order of spins or orbitals brings, so the crystal may be unstable against one.", "The values with spin–orbit coupling rest on a further run, with no atom moved. All the others leave it out.", "The hull is built from a list of measured and predicted phases of these elements, in the same method. Most of those were relaxed by a learned potential and then loosely by DFT, which in a few left the potential's cell as it was.", "In our tests the cohesive energies of 22 transition metals missed by 0.4 eV per atom on average, and a compound carries its elements' errors in proportion.", "The states at the Fermi level are averaged over about 0.1 eV.", "Our list of phases has no other structure of this formula, so none was compared."], "structure": {"cell": {"a": 6.691, "b": 13.773, "c": 6.688}, "sites": [["La", "8j", 0.2476, 0.1903, 0], ["Hf", "4a", 0, 0, 0.25], ["Zr", "4b", 0.5, 0, 0.25], ["Pt", "8j", 0.2469, 0.9046, 0]], "relaxed_in": "r²SCAN", "before_relaxation": {"source": "a calculated one from the Alexandria database", "space_group": "Ibam", "cell": {"a": 6.689, "b": 13.856, "c": 6.686}, "sites": [["La", "8j", 0.2459, 0.1896, 0], ["Hf", "4a", 0, 0, 0.25], ["Zr", "4b", 0.5, 0, 0.25], ["Pt", "8j", 0.2451, 0.9032, 0]]}}, "values": {"formation_energy_eV_per_atom": -0.918, "energy_above_hull_meV_per_atom": 0, "cohesive_energy_eV_per_atom": 6.13, "band_gap_eV": 0.0, "states_at_fermi_level_per_eV_per_atom": 0.78, "unenhanced_sommerfeld_coefficient_mJ_per_K2_per_mol_of_atoms": 1.84, "density_g_per_cm3": 10.11, "volume_Å3_per_atom": 25.68, "magnetic_order": "none", "formation_energy_with_spin_orbit_eV_per_atom": -0.922, "band_gap_with_spin_orbit_eV": 0.0, "states_at_fermi_level_with_spin_orbit_per_eV_per_atom": 0.79, "dimensions_of_bonding": 3, "is_polar": false, "nearest_neighbours_Å": {"Hf–Pt": 2.69, "Zr–Pt": 2.72, "La–Pt": 2.95}, "neighbours": {"La": "5 Pt (1 at 2.95 and 4 at 3.56 to 3.63 Å), 2 Hf at 3.52 Å, 2 Zr at 3.54 Å and 4 La at 3.73 Å", "Hf": "4 Pt at 2.69 Å, 2 Hf at 3.34 Å, 2 Zr at 3.35 Å and 4 La at 3.52 Å [distorted cuboctahedron]", "Zr": "4 Pt at 2.72 Å, 2 Zr at 3.34 Å, 2 Hf at 3.35 Å and 4 La at 3.54 Å [distorted cuboctahedron]", "Pt": "2 Hf at 2.69 Å, 2 Zr at 2.72 Å and 5 La (1 at 2.95 and 4 at 3.56 to 3.63 Å)"}, "lowest_mixture_of_other_formulas": [{"formula": "LaHfPt", "space_group": "P4/nmm", "share_of_atoms": 0.5, "formation_energy_eV_per_atom": -0.927, "structure_is_from": "Alexandria"}, {"formula": "LaZrPt", "space_group": "P4/nmm", "share_of_atoms": 0.5, "formation_energy_eV_per_atom": -0.909, "structure_is_from": "Alexandria"}], "energy_above_that_mixture_meV_per_atom": 0}, "notes_on_the_results": {"notes": ["The formation energy is relative to double hcp La, hcp Hf, ω-Zr (lower in r²SCAN than its usual form) and fcc Pt.", "The relaxed crystal is itself among the listed phases, one from Alexandria.", "No lower state came from starting with parallel or opposed spins."]}, "run_times": {"relaxation_and_ground_state": ["The learned potential PET-MAD, first guess at the structure, which DFT may not use (12 atoms): 13 s on 4 vCPUs (AMD EPYC).", "r²SCAN single point, 7 runs (12 atoms): from 20 s (120 k-points, light settings) to 53 s (120 k-points, spin-polarised, light settings) on 4 vCPUs (AMD EPYC), summing to 4.5 min.", "r²SCAN single point, 4 runs: from 13 s (12 atoms, 288 k-points) to 36 s (24 atoms, 60 k-points, spin-polarised, light settings) on 16 vCPUs (AMD EPYC), summing to 89 s.", "r²SCAN relaxation (12 atoms, 128 k-points, 6 steps): 16 s on 16 vCPUs (AMD EPYC).", "r²SCAN single point with band energies (12 atoms, 147 k-points, bands at 141 k-points): 24 s on 16 vCPUs (AMD EPYC).", "r²SCAN single point with density of states (12 atoms, 75 k-points, 600-point k-mesh for the density of states): 17 s on 16 vCPUs (AMD EPYC).", "r²SCAN+SOC single point with density of states (12 atoms, 75 k-points, 600-point k-mesh for the density of states): 52 s on 16 vCPUs (AMD EPYC).", "Together these used 72 vCPU-minutes."]}}